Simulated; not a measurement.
{"formula": "K2TiP2", "space_group": "Ibam", "property": "electric field gradients and quadrupole couplings", "method": {"name": "r²SCAN+rVV10", "program": "dft", "known_error": "In our tests on 74 crystals, 83 quadrupole couplings of various elements lay typically 10% from the measured ones, and within 25% four times in five, though small ones can be far off."}, "notes": ["The gradients are for atoms at rest. Vzz is the tensor's principal value of largest size. A coupling is the size of eQVzz/h, for the isotope's tabulated quadrupole moment Q (Stone, IAEA, INDC(NDS)-0833, 2021)."], "caution": "The crystal's structure or ground state is in some doubt; see the notes after the results.", "values": {"sites": {"K": {"Vzz_1e21_V_per_m2": -1.42, "asymmetry": 0.74, "isotope": "39K", "quadrupole_coupling_size_MHz": 2.08, "highest_NQR_line_MHz": 1.13}, "Ti": {"Vzz_1e21_V_per_m2": -5.14, "asymmetry": 0.12, "Vzz_axis": "along c", "isotope": "49Ti", "quadrupole_coupling_size_MHz": 30.7, "highest_NQR_line_MHz": 6.57}, "P": {"Vzz_1e21_V_per_m2": 4.0, "asymmetry": 0.26}}}, "structure": {"cell": {"a": 7.025, "b": 12.925, "c": 6.33}, "sites": [["K", "8j", 0.1466, 0.3479, 0], ["Ti", "4a", 0, 0, 0.25], ["P", "8j", 0.1807, 0.0969, 0]], "relaxed_in": "r²SCAN+rVV10", "starting_structure": "a calculated one from the Alexandria database"}, "ground_state": {"method": "r²SCAN+rVV10", "program": "dft", "energy_above_hull_meV_per_atom": 3, "magnetic_order": "none"}, "notes_on_the_results": {"notes": ["The remaining notes are on the crystal's structure and ground state.", "At its size, the gap in r²SCAN+rVV10 is typically 20 to 40% too narrow, by our tests, and can be under half the real one."]}, "run_times": {"this_property": ["r²SCAN+rVV10 single point with electric field gradients (10 atoms, 128 k-points): 22 s on 4 vCPUs (Intel Xeon)."]}}